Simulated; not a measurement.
{"material": "amorphous La₆₁Hf₃₄Ta₅ oxide", "nominal_atomic_percent": {"Hf": 12.5, "La": 22.43, "O": 63.24, "Ta": 1.84}, "how_its_cells_were_made": "The learned potential PET-MAD-S 1.6 cooled 6 melts of about 99 atoms (starting temperature 4200 to 4500 K) at 93 to 99 K/ps, with its pressure corrected to DFT's, to 45% of their starting temperature, and then to 300 K in a few ps. VASP, in r²SCAN+rVV10 without spin, then relaxed each glass's atoms and volume at 0 K. Springs kept the hot anions from pairing. So fast a quench leaves more disorder than a real glass has, and the composition may really crystallise or unmix.", "cells": 6, "density": {"method": "The volume that VASP's r²SCAN+rVV10 gave after the learned potential's quench.", "known_error": "It was 4% from the measured density (root mean square) in 45 oxide glasses and dense films.", "g_per_cm3": 7.52}, "thermal_conductivity": {"method": "Calculated by the harmonic theory of Allen and Feldman, in r²SCAN+rVV10 without spin, by our plane-wave PAW DFT code. That relaxed each cell's atoms again at its volume, to 0.003 eV/Å, and found its force constants by perturbation theory, at 500 eV and Γ. They were interpolated to 4×4×4 wavevectors, with the long-ranged forces of the Born charges. A mode's diffusivity sums its couplings to the others by the heat flux, and we gave that sum's delta function a Gaussian's standard deviation of 0.9 to 0.93 meV, which is four spacings of the lower half of the modes. The modes have Bose–Einstein statistics, and the structure is frozen at every temperature. Anharmonicity, the long free paths of sound waves, any electrons' heat and a film's interfaces are left out.", "known_error": "It usually reads low, and it failed its check on films. For about 55 bulk oxide glasses at room temperature, it gave a median 0.8 of the measured value, and 0.65 to 1.1 for eight in ten. About a quarter of those were measured as diffusivities, which we multiplied by our own heat capacities. For 19 oxide and nitride films the median was 0.8 too, but that range was 0.5 to 1.6, and it predicted the changes between one laboratory's films no better than assuming none. In–Zn and In–Ga–Zn oxides read 0.45 to 0.75, and no oxide of Hf or Zr could be checked. Other temperatures are nearly unchecked, and the cold values can be much lower still, as Si₃N₄'s was at 100 K.", "numerical_tests": "In tests on three to fourteen oxide cells each, other k-points, a higher cutoff or HSE06 moved the value at 300 K by under 2%. Twice the atoms moved Al₂O₃'s by 2%, and SiO₂'s by −1 ± 8%. VASP's force constants, with our own sum, agreed within 3% in two cells.", "cautions": ["Some of these results are doubtful; see the notes after them."], "at_300_k_w_per_m_k": 0.766, "its_standard_error_over_the_cells": 0.01, "by_cell_at_300_k_w_per_m_k": {"1": 0.735, "2": 0.788, "3": 0.719, "4": 0.799, "5": 0.746, "6": 0.806}, "thermal_diffusivity_at_300_k_mm2_per_s": 0.335, "by_temperature_w_per_m_k": {"100 K": 0.425, "150 K": 0.563, "200 K": 0.658, "250 K": 0.722, "300 K": 0.766, "400 K": 0.817, "500 K": 0.845, "600 K": 0.861}, "notes_on_the_results": {"cautions": ["In cells 2, 4 and 6, the Bragg reflections are near or over our limit for a glass, so there may be some crystalline order.", "In cells 4 and 5, some interpolated modes away from Γ are imaginary, and are left out."]}}, "minimum_thermal_conductivity": {"method": "Cahill and Pohl's formula, for comparison, with the speeds of sound from Voigt's averages of VASP's r²SCAN+rVV10 elastic constants. For those a learned potential proposed how the ions follow a strain.", "known_error": "For about 75 oxides and nitrides, the value at 300 K was a median 1.0 times the measured one, and 0.7 to 1.6 for eight in ten. Such cells' Young's moduli average about a fifth under the measured ones, so the speeds are probably a tenth low.", "longitudinal_and_transverse_speeds_km_per_s": [4.61, 2.33], "at_300_k_w_per_m_k": 0.79, "at_high_temperature_w_per_m_k": 0.86}, "thermodynamics": {"method": "Our harmonic sums over the same r²SCAN+rVV10 modes of our DFT code, at constant volume.", "known_error": "They weren't checked against measurements. They leave out anharmonicity, expansion, the glass transition and the configurational entropy.", "heat_capacity_j_per_g_k": {"100 K": 0.147, "150 K": 0.208, "200 K": 0.252, "250 K": 0.283, "300 K": 0.304, "400 K": 0.33, "500 K": 0.344, "600 K": 0.352}, "vibrational_entropy_at_300_k_j_per_k_and_mole_of_atoms": 24.0, "zero_point_energy_mev_per_atom": 56.3}, "vibrations": {"method": "Our sums over the same harmonic r²SCAN+rVV10 modes and Allen–Feldman diffusivities of our DFT code, with the cells pooled. A participation ratio is 1 where all atoms share a mode's energy equally.", "known_error": "They weren't checked against measurements. In four cells of various glasses, VASP's wavenumbers agreed within about 5 cm⁻¹ (root mean square). So small a cell describes the lowest band poorly, and overstates a localised mode's participation ratio.", "columns": ["per cent of the modes", "their mean diffusivity in mm²/s", "per cent of the conductivity at 300 K", "their mean participation ratio at Γ", "per cent of the infrared intensity at Γ, by the Born charges of every cell"], "by_wavenumber_per_cm": {"0 to 50": [2.8, 0.738, 7.4, 0.2, 0.4], "50 to 100": [11.2, 0.456, 18.4, 0.27, 1.8], "100 to 150": [12.5, 0.387, 17.2, 0.3, 3.5], "150 to 200": [10.8, 0.303, 11.3, 0.36, 7.4], "200 to 250": [8.8, 0.237, 6.9, 0.39, 12.4], "250 to 300": [8.4, 0.278, 7.4, 0.34, 23.8], "300 to 350": [8.3, 0.307, 7.7, 0.34, 17.1], "350 to 400": [7.5, 0.299, 6.3, 0.33, 9.4], "400 to 450": [6.4, 0.286, 4.8, 0.3, 5.5], "450 to 500": [6.0, 0.293, 4.3, 0.28, 6.2], "500 to 550": [5.5, 0.296, 3.6, 0.27, 4.5], "550 to 600": [4.2, 0.298, 2.5, 0.25, 3.2], "600 to 650": [2.4, 0.299, 1.3, 0.19, 2.2], "650 to 700": [2.4, 0.152, 0.6, 0.15, 1.1], "700 to 750": [1.6, 0.053, 0.1, 0.1, 0.8], "750 to 800": [0.7, 0.021, 0.0, 0.04, 0.5], "800 to 850": [0.4, 0.022, 0.0, 0.05, 0.3], "850 to 900": [0.1, 0.013, 0.0, 0.04, 0.1]}}, "dielectric_response": {"method": "Perturbation theory in r²SCAN+rVV10 by our DFT code, on a shifted 2×2×2 mesh, with the ions' part from the harmonic modes at Γ. One soft mode can dominate that part in a cell, so these are medians over every cell.", "known_error": "These weren't themselves checked against measurements. In 356 oxide cells both constants were a median 2% above those of a method in VASP, whose static constant erred by about 25% against measured oxides. That one was 1.6 to 1.8 times too high for five of nine films with much La or Zr, and only 0.4 to 0.6 of the four highest measured constants, those of Nb₂O₅, SrTa₂O₆, LaLuO₃ and a bismuth borate.", "electronic_dielectric_constant": 4.38, "static_dielectric_constant": 26.8, "mean_born_charges_e": {"Hf": 4.85, "La": 4.19, "O": -2.6, "Ta": 5.62}}, "run_times": ["r²SCAN+rVV10 relaxation, perturbation theory with a field and Allen–Feldman sums in our DFT code, 6 runs (98 to 101 atoms): 732 to 874 s each on 16 vCPUs (AMD EPYC)."]}